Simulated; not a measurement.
{"formula": "ScIn(BO3)2", "space_group": "R-3", "property": "relaxed structure and formation energy", "method": {"name": "r²SCAN", "program": "dft", "known_error": "On oxides and halides in our tests, it missed measured formation enthalpies by 0.07 eV per atom and volumes by 1% on average. Its competing phases and elements may have used any of our builds. Put on one zero, their energies agreed within 0.13 meV per atom in nine of ten, but about one magnetic run in fifty ended in another state."}, "notes": ["A learned potential took the relaxation's first steps, and DFT finished it. No distortion of lower symmetry was looked for, except any that an order of spins or orbitals brings, so the crystal may be unstable against one.", "The hull is built from a list of measured and predicted phases of these elements, in the same method. Most of those were relaxed by a learned potential and then loosely by DFT, which in a few left the potential's cell as it was.", "In our tests the cohesive energies of 22 transition metals missed by 0.4 eV per atom on average, and a compound carries its elements' errors in proportion.", "Our list of phases has no other structure of this formula, so none was compared.", "The gap in r²SCAN is typically 20 to 30% too narrow, by our tests."], "structure": {"cell": {"a": 4.804, "c": 15.387}, "sites": [["Sc", "3a", 0, 0, 0], ["In", "3b", 0, 0, 0.5], ["B", "6c", 0, 0, 0.2503], ["O", "18f", 0.0084, 0.2907, 0.7493]], "relaxed_in": "r²SCAN", "before_relaxation": {"source": "a calculated one, made by putting other elements into a structure from the Materials Project or the Crystallography Open Database and relaxing it with the learned potential PET-OMat", "space_group": "R-3", "cell": {"a": 4.849, "c": 15.6}, "sites": [["Sc", "3a", 0, 0, 0], ["In", "3b", 0, 0, 0.5], ["B", "6c", 0, 0, 0.2503], ["O", "18f", 0.0102, 0.2912, 0.7492]]}}, "values": {"formation_energy_eV_per_atom": -2.783, "energy_above_hull_meV_per_atom": 0, "cohesive_energy_eV_per_atom": 6.37, "band_gap_eV": 4.83, "gap_is_direct": false, "least_direct_gap_eV": 5.15, "density_g_per_cm3": 4.49, "volume_Å3_per_atom": 10.25, "magnetic_order": "none", "dimensions_of_bonding": 3, "is_polar": false, "nearest_neighbours_Å": {"B–O": 1.38, "Sc–O": 2.12, "In–O": 2.18}, "neighbours": {"Sc": "6 O at 2.12 Å [ScO₆ octahedron]", "In": "6 O at 2.18 Å [InO₆ octahedron]", "B": "3 O at 1.38 Å", "O": "1 B at 1.38 Å, 1 Sc at 2.12 Å and 1 In at 2.18 Å"}, "shortest_distances_of_other_pairs_Å": {"Sc–In": 3.78}, "lowest_mixture_of_other_formulas": [{"formula": "InBO3", "space_group": "R-3c", "share_of_atoms": 0.5, "formation_energy_eV_per_atom": -2.287, "structure_is_from": "the Materials Project"}, {"formula": "ScBO3", "space_group": "R-3c", "share_of_atoms": 0.5, "formation_energy_eV_per_atom": -3.273, "structure_is_from": "the Materials Project"}], "energy_above_that_mixture_meV_per_atom": -3}, "notes_on_the_results": {"notes": ["Through its 6 O, Sc shares corners with 6 In and 6 B. Through its 6 O, In shares corners with 6 Sc and 6 B. Through its 3 O, B shares corners with 3 Sc and 3 In.", "The formation energy is relative to hcp Sc (ferromagnetic in r²SCAN, unlike the real metal; the moments lower that metal by about 40 meV per Sc atom), tetragonal In, α-rhombohedral B and O₂ molecules.", "No moments survive from a start with parallel spins.", "The band gap is indirect, from the zone-boundary point k = (0.5, 0, 0.5) to Γ. The least direct gap lies at Γ. Here k is in the reciprocal axes of the conventional cell."]}, "run_times": {"relaxation_and_ground_state": ["The learned potential PET-MAD, first guess at the structure, which DFT may not use (10 atoms): 10 s on 4 vCPUs (Intel Xeon).", "r²SCAN single point, 2 runs (10 atoms): 10 s (100 k-points, spin-polarised) and 10 s (432 k-points) on 4 vCPUs (AMD EPYC).", "r²SCAN relaxation (10 atoms, 100 k-points, 5 steps): 9 s on 4 vCPUs (AMD EPYC).", "r²SCAN single point with band energies, 2 runs (10 atoms, 100 k-points): 7 s (bands at 31 k-points) and 9 s (bands at 139 k-points) on 4 vCPUs (AMD EPYC).", "Together these used 3.7 vCPU-minutes."]}}